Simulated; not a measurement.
{"film": "amorphous In–Ga–Zn oxide (In:Ga:Zn = 3:1:2)", "defect": "an oxygen vacancy", "method": "Plane-wave PAW DFT in VASP 6.6.1, with the potentials In_d, Ga_d_GW, Zn, O and H, at 450 eV, in a periodic amorphous cell of about 72 metal atoms, made self-consistent at the one k-point (¼, ¼, ¼). Each run begins with a rough one in PBEsol, which in a charged cell gives a BRMIX warning, as it starts from neutral atoms. Every run is a single point at a structure that r²SCAN relaxed in our DFT code, in a cell that a learned potential had quenched. A defect's structure is a minimum from a search about one site. It needn't be the lowest there, nor its charge the stable one. The cell has one defect for about 100 O, and a uniform background cancels any charge. Its O are matched to the perfect film's by the least movement, which also names any vacant site, and a distance from the defect is from the nearest of that site and its H. r²SCAN and LAK are meta-GGAs, and HSE06 is a screened hybrid. A shift is a core electron's binding energy, as XPS sees it, less its element's mean in the perfect cell. An initial-state shift has no hole, and is that of the depth of r²SCAN's 1s level, for the metals too. A shift with the hole comes from the cost in total energy of taking an electron from one atom's O 1s, In 3d, Ga 2p or Zn 2p shell and out of the cell, while the valence electrons relax, without spin, and the atoms and the other core electrons are held. That cost less the 1s level's depth is set against its mean over eight O, or two atoms of that metal, drawn at random from the perfect cell, and the difference is added to the initial-state shift. A defect's cell is aligned with the perfect one on the levels of the half of the atoms that lie furthest from the defect. The atoms described are any hydroxyl's O, the nearest metal to any H on metal and, where electrons are trapped, the nearby metal or pair of metals whose spheres gain most s electrons in r²SCAN. Beside an H, those must also match the metals that hold the electrons in our DFT code. If that leaves no O or no metal, the most changed one is added, which is that within 4 Å whose 1s level the defect moves most, up or down. In, Ga and Zn count as bonded to O within 2.65, 2.35 and 2.5 Å, and to H within 2.45, 2.2 and 2.25, and H to O within 1.3.", "film's_making": "The film is modelled by 7 cubic, periodic and stoichiometric cells of 168 atoms, with no surface and no hydrogen of their own. A learned potential cooled each from a melt, at 10 K/ps from 1,900 to 700 K, at no pressure. 1 more of this film's cells was dropped for beginning to crystallise. r²SCAN relaxed the cells to zero pressure, though a cube keeps a shear stress of about 1 GPa, and aged them: it put a vacancy (neutral, and +2) or a proton at each O, or a hydride beside each metal atom, relaxed, undid that and relaxed again, and kept any form that was over 0.04 eV lower with no O–O or metal–metal bond. A wider search can still find lower ones. A sputtered or ALD film isn't made so, and its structure may differ.", "known_errors": "An initial-state shift can have the wrong sign beside a defect: in our first 450 or so defects, r²SCAN's hole added 0.4 to 1.0 eV at a hydroxyl, and took 0.3 to 1.0 eV from a metal with trapped electrons, 0.2 ± 0.1 from a hydride's metal and 0.1 ± 0.2 from an O beside a vacancy. Beside a charged defect that was alone, with no free carriers, the shifts would be roughly 0.2 eV higher for each positive charge and lower for each negative one, which can be 100% of them, and that isn't added. The few drawn atoms leave the zero of the shifts with a hole unsure by about 0.04 eV, or 8% of a shift of 0.5 eV. In five defects' cells, a cutoff of 600 eV or four k-points moved r²SCAN's shifts by at most 0.01 eV, or 2% of their mean size. Between gases, such shifts were within about 5% of those of PySCF with all electrons, though each metal had only two or three gases. No larger cell was tried, and no second code has repeated a film.", "lab_check": "Against hydroxyls' measured O 1s shifts in eight crystalline hydroxides and oxyhydroxides, r²SCAN's were 14% (0.16 eV) off on average, mostly too small, which passes our bar of 25%. LAK's and HSE06's were 12% off. In amorphous InGaZnO₄, ZnGa₂O₄ and ZnAl₂O₄, seven separations of O 1s from a metal's line, less the same in that metal's own oxide, were 92% (0.23 eV) off in r²SCAN, which misses that bar, though the sources themselves scatter by 0.1 to 0.3 eV. The shifts of metal–metal bonds in GaSe and InSe had the right sign and were 33% too small, but are too few for a test. No shift at a vacancy or a hydride was checked.", "series": "XPS shifts: oxygen vacancies in amorphous In–Ga–Zn oxide (In:Ga:Zn = 3:1:2)", "cell": {"name": "cell 2, site 145", "atoms_with_no_defect": "In36 Ga12 Zn24 O96", "side_Å": 12.87, "film's_density_g/cm³": 6.19}, "charge": "0", "metals_about_the_vacant_site_in_the_perfect_film": "In2Ga", "atoms_within_4_Å_of_the_defect_or_described_below,_by_their_numbers_in_this_cell,_xyz_in_Å": "the vacant site: 0.00 0.00 0.00; In 9: -0.57 -1.43 -0.63; O 133: 0.42 1.82 1.00; In 2: 1.29 0.15 1.95; Ga 46: -0.35 2.24 -0.70; O 141: 3.01 -0.18 0.49; O 73: -2.03 2.26 0.43; Ga 45: -1.19 2.04 2.07; O 149: 1.45 2.42 -1.41; O 81: 1.30 -2.33 -1.72; O 101: -1.41 1.98 -2.21; O 99: -0.55 0.65 3.18; O 146: -2.50 -1.39 -1.84; O 93: -0.51 -0.60 -3.31; O 158: -0.71 -3.31 0.72; Zn 57: 3.09 1.36 -0.85; O 127: 1.54 -1.80 2.65; Zn 68: 1.39 -0.74 -3.23; In 13: 3.19 -1.64 -1.16; O 134: 2.94 0.07 -2.36; Ga 43: -0.63 1.17 -3.66", "about_this_form": ["In r²SCAN this form's highest filled level lies over the conduction edge or within 0.3 eV of it, so in a larger cell the band may take its electrons."], "atoms": [{"line": "O 1s of atom 93", "is": "the most changed O within 4 Å", "neighbours_(and_how_many_O_each_metal_has)": "Ga at 1.81 Å (4 O), Zn at 1.90 Å (5 O), In at 2.23 Å (6 O)", "from_the_defect_Å": 3.4, "in_the_perfect_film": "Ga at 1.84 Å (4 O), Zn at 1.94 Å (5 O), In at 2.33 Å (5 O), In at 2.36 Å (6 O)", "moved_from_there_Å": 0.18, "initial-state_shift_in_r²SCAN_eV": -0.62, "of_which_the_change_from_the_perfect_film_eV": -0.34, "shift_with_the_hole_eV": {"r²SCAN": -0.52, "LAK": -0.53, "HSE06": -0.56}}, {"line": "In 3d of atom 9", "is": "a metal with a share of the trapped electrons", "neighbours": "O at 2.27, 2.33 and 2.35 Å; nearest metal Zn at 3.32 Å", "from_the_defect_Å": 1.66, "in_the_perfect_film": "O at 2.04, 2.13, 2.17, 2.19 and 2.33 Å; nearest metal Zn at 3.21 Å", "moved_from_there_Å": 0.48, "s_electrons_gained_in_r²SCAN": 0.29, "initial-state_shift_in_r²SCAN_eV": 0.27, "of_which_the_change_from_the_perfect_film_eV": 0.13, "shift_with_the_hole_eV": {"r²SCAN": -0.48, "LAK": -0.45, "HSE06": -0.56}}], "other_atoms_within_4_Å": {"columns": "the atom (and its neighbours), its distance from the defect in Å, its initial-state shift in r²SCAN, and the change in that from the perfect film, in eV", "rows": ["O 133 (InGa2, was InGa3) 2.12 -0.04 0.30", "In 2 (5 O, was 6 O) 2.35 0.36 0.26", "Ga 46 (5 O) 2.38 0.18 0.32", "O 141 (In3Zn) 3.05 0.32 0.04", "O 73 (Ga2Zn2) 3.07 0.44 0.02", "Ga 45 (5 O) 3.14 0.41 0.10", "O 149 (InGa2Zn) 3.15 0.02 0.28", "O 81 (In3Zn) 3.17 -0.10 -0.19", "O 101 (Ga2Zn) 3.29 0.32 0.22", "O 99 (In2GaZn) 3.29 0.57 0.07", "O 146 (In2Zn2) 3.40 -0.24 -0.23", "O 158 (In2Ga) 3.46 -0.05 -0.12", "Zn 57 (5 O) 3.48 -0.07 0.04", "O 127 (In3) 3.55 -0.37 0.10", "Zn 68 (5 O) 3.59 -0.12 -0.15", "In 13 (5 O) 3.77 0.15 -0.03", "O 134 (InZn3) 3.78 0.01 0.03", "Ga 43 (4 O) 3.89 -0.29 -0.11"]}, "initial-state_shifts_in_r²SCAN_of_the_cell's_95_O": {"mean_change_from_the_perfect_film_of_the_12_within_4_Å_eV": 0.01, "greatest_eV": {"here": 1.01, "at_the_same_sites_in_the_perfect_film": 1.02}, "number_over_+0.8_eV": {"here": 1, "at_the_same_sites_in_the_perfect_film": 1}}, "mean_seconds_for_one_hole_on_16_vCPUs,_with_the_last_two_starting_from_r²SCAN's_orbitals": {"the start in PBEsol": 270, "r²SCAN": 460, "LAK": 648, "HSE06": 2780}, "run_times": ["r²SCAN ground state, with core levels and field gradients, in VASP, 2 runs (167 to 168 atoms): 426 to 549 s each on 16 vCPUs (AMD EPYC, Intel Xeon).", "single points with a core hole in r²SCAN, then LAK, then HSE06, in VASP, 2 runs (167 atoms): 3,381 to 4,940 s each on 16 vCPUs (AMD EPYC, Intel Xeon).", "LAK ground state, with core levels and field gradients, in VASP (167 atoms): 684 s on 16 vCPUs (Intel Xeon).", "HSE06 ground state, with core levels and field gradients, in VASP (167 atoms): 3,060 s on 16 vCPUs (AMD EPYC)."]}